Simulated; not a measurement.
{"formula": "InSb", "space_group": "F-43m", "property": "sound speeds, the Debye temperature, and rough estimates of the thermal conductivity", "method": {"name": "Christoffel's equation for sound, starting from the crystal as relaxed in BEEF-vdW", "program": "VASP 6.6.1", "run_in": "BEEF-vdW", "by_quantity": ["Debye temperature, longitudinal speed of sound, transverse speed of sound: BEEF-vdW, from the elastic constants"], "in_general": "The elastic constants, from strained cells in the ground state's own method, give the speeds and the Debye temperature. Cahill's model gives the conductivity of a glass, and Slack's formula a rough one for the crystal, with no scattering calculated and the anharmonicity guessed from Poisson's ratio. In our test on 51 measured crystals, with r²SCAN's elastic constants, Slack's was typically off by a factor of 2.6, either way. The ground state's own program gives the stresses. Our own scripts fit the elastic constants to them, and apply the published formulas."}, "structure": {"cell": {"a": 6.696}, "sites": [["In", "4a", 0, 0, 0], ["Sb", "4c", 0.25, 0.25, 0.25]], "relaxed_in": "BEEF-vdW", "starting_structure": "a measured one from the Crystallography Open Database"}, "values": {"longitudinal_sound_speed_of_a_polycrystal_in_km/s": 3.33, "shear_sound_speed_of_a_polycrystal_in_km/s": 1.87, "Debye_mean_of_the_sound_speeds_in_km/s": 2.06, "highest_sound_speed_in_any_direction_in_km/s": 3.54, "lowest_sound_speed_in_any_direction_in_km/s": 1.53, "acoustic_impedance_of_a_polycrystal_in_MRayl": 17.4, "Debye_temperature_from_the_elastic_constants_in_K": 183, "least_lattice_thermal_conductivity_at_300_K_by_Cahill's_model_in_W/(m_K)": 0.34, "lattice_thermal_conductivity_at_300_K_by_Slack's_formula_in_W/(m_K)": null}, "notes_on_the_results": {"notes": ["Sound, from the elastic constants by VASP's BEEF-vdW: in a polycrystal 3.33 km/s lengthwise and 1.87 in shear, from a bulk modulus of 33.5 GPa, a shear modulus of 18.3 GPa and a density of 5.23 g/cm³. Its acoustic impedance is 17.4 MRayl.", "The three waves' speeds in km/s are 3.08, 2.14 and 2.14 along a. Over all directions they range from 1.53 to 3.54.", "Debye temperature: 183 K, from a mean speed of 2.06 km/s, which is over the single crystal's directions and weights the slowest waves most.", "Cahill's model gives 0.34 W/(m K) at 300 K for the conductivity that its lattice would have as a glass, which is roughly the least that it could have.", "In BEEF-vdW it is a metal, whose electrons carry and scatter heat, so Slack's estimate is left out."]}, "run_times": {"this_calculation": ["The learned potential PET-OMat, finite-difference Hessian to precondition DFT's relaxation, 2 runs (2 atoms): 10 s each on 4 vCPUs (AMD EPYC).", "VASP, BEEF-vdW relaxation in a fixed cell for the elastic constants, 2 runs (2 atoms, 17×17×17 k-mesh, 3 steps): 6.3 to 7.9 min each on 16 vCPUs.", "Together these used 3.8 vCPU-hours."]}}